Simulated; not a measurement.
{"material": "amorphous SiO₂/largely crystalline HfO₂ with an oxide layer of 50% Y and 50% Zr", "family": "dipole layers between amorphous silica and largely crystalline hafnia", "design": {"dopant": "Y", "codopant": "Zr", "share": 50}, "added_cations_1e14_per_cm2": {"Y": 3.63, "Zr": 3.63}, "method": "Learned potentials made this structure. NEP89 quenched the two films, and PET-MAD relaxed them, and then, with every mass set to 25 u, melted the middle of the stack at 5000 K, held it at 3200 K for 4.5 ps, cooled it to 1400 K in 9 ps and then to 100 K, and relaxed it. r²SCAN at 500 eV (PAW, Γ point, dipole correction) then relaxed it for up to 12 steps, towards 0.12 eV/Å. Atoms tagged 0 stayed where the potentials put them, and those tagged 2 moved as one body. The undoped stacks' and crystalline oxides' values were calculated beforehand in the DFT code, with the same PAW files. A threshold shift is the vacuum step of a blank, which is the same stack with a layer of HfO₂, less this stack's.", "check_against_measurements": "This method missed its check: for six elements, differences between mean shifts were 0.32 V off, where 0.25 was allowed and predicting no change gives 0.44. That supports a large change's direction, and not its size. The other quantities are unchecked. Measured with Y alone, in other stacks: −0.14 V for 0.1 nm of its oxide, and −0.22 V for 0.7 nm (Zheng et al., IEEE Transactions on Electron Devices, 2022). No measured shift was compared for Zr.", "limits": "There is no silicon channel, gate metal or fixed charge, and the layer was put at the interface by hand. The potentials have no explicit long-range electrostatics. PET-MAD's energies favour large dipoles more than r²SCAN's do, so it probably exaggerates differences between layers. The slab's free faces can set its gap. The melt's height is fixed by an assumed volume for each oxide, which the added thickness mostly repeats.", "note": "This is one small glass. Its step scatters from glass to glass by 0.6 to 1.2 V, depending on the layer, so only the mean of many is a prediction. A state's shares are as the DFT code divides it among the atoms, and another division would give other shares.", "zero_of_the_shifts": "The blank only adds HfO₂ to HfO₂, which should shift nothing, yet its vacuum step lies 0.26 ± 0.05 V from that of the stack with no layer, for an unknown cause. So the zero of these shifts is unsure by about that much, and those from the blank were mostly more negative than the measured ones.", "threshold_shift_of_all_cells_V": {"mean": -0.286, "standard_error": 0.068, "cells": 128, "mean_from_the_stack_with_no_layer": -0.021}, "r2SCAN": {"vacuum_step_hafnia_less_silica_eV": -1.263, "slab_gap_eV": 3.995, "highest_filled_state_shares": {"Si": 0.0, "O": 0.95, "Hf": 0.02, "Zr": 0.02, "Y": 0.0}, "lowest_empty_state_shares": {"Si": 0.0, "O": 0.4, "Hf": 0.54, "Zr": 0.06, "Y": 0.0}, "threshold_shift_V": -0.516, "largest_force_left_eV_per_angstrom": 0.112, "dopants": {"Y": {"effective_coordination_number": 4.62, "oxygen_bond_angstrom": 2.212, "share_of_its_oxygens_on_Si": 0.56, "share_of_its_oxygens_on_Hf": 0.39}, "Zr": {"effective_coordination_number": 4.99, "oxygen_bond_angstrom": 2.054, "share_of_its_oxygens_on_Si": 0.4, "share_of_its_oxygens_on_Hf": 0.55}}, "Si_O_Si_bridges": 41, "oxygens_on_one_Si": 14, "O_O_bonds": 0}, "structure_from_the_learned_potentials": {"cell_angstrom": [10.5, 10.5, 29.0], "elements": "Si O O Si O O O O O O O O O O Si O O O O Si O Si O Si O O O Si O O Si O Si Si O O O O O Si O O Si Si Si Si Si O O O O O O Si Si O O O Si Si Si Si O O O O O O Si Si O O O O O Hf O O Hf Hf O O O Hf Hf O Hf O Hf O O Hf O O O O O O O O O O Hf Hf O Hf O Hf Hf Hf O O Hf O O O O O O O O Hf O O O O O O Hf O O Hf O Hf Hf O Hf O Hf Hf Hf O O O O O O O O Zr O Zr O O Y Y Zr O O O Zr O Y Y O O", "tags": "0110000011001011011111110101001001100110111010111110011011000011000001101222211212122212221112222212212111211111211122111211212112221111222121221111111111111111111111", "positions_angstrom": [[5.218, 5.362, 7.952], [3.551, 5.697, 11.854], [8.735, 3.461, 9.372], [4.324, 3.213, 6.063], [1.137, 1.319, 5.879], [6.629, 0.207, 6.081], [0.399, 10.289, 8.033], [4.559, 6.758, 7.393], [1.241, 2.404, 10.393], [7.52, 3.393, 17.382], [2.836, 3.386, 5.421], [2.194, 7.564, 6.609], [1.13, 8.479, 9.764], [7.838, 1.337, 8.199], [1.654, 3.458, 9.289], [0.607, 4.704, 9.402], [4.456, 1.588, 6.192], [9.211, 9.316, 9.883], [7.664, 7.785, 11.395], [10.219, 1.933, 14.974], [5.195, 5.479, 9.574], [4.421, 9.791, 9.441], [5.067, 1.438, 12.484], [9.802, 9.487, 14.049], [0.028, 6.51, 5.461], [8.984, 1.226, 10.708], [10.154, 7.907, 7.614], [1.979, 9.362, 10.846], [5.563, 3.87, 5.187], [4.366, 4.037, 7.486], [6.056, 2.471, 11.732], [4.326, 9.26, 6.24], [7.028, 4.199, 5.889], [9.528, 4.851, 9.072], [2.437, 8.448, 12.038], [3.38, 8.829, 8.605], [7.637, 2.713, 6.097], [5.491, 9.052, 10.444], [6.549, 2.084, 10.245], [1.472, 2.885, 6.158], [7.816, 5.414, 12.498], [6.66, 10.0, 12.631], [6.336, 8.62, 11.824], [0.607, 7.782, 6.291], [4.144, 4.81, 10.655], [0.201, 0.11, 6.412], [9.597, 10.3, 11.119], [8.817, 5.963, 9.992], [2.787, 2.15, 13.915], [10.314, 2.864, 13.594], [4.575, 9.784, 14.161], [1.792, 2.91, 7.749], [9.182, 0.542, 6.1], [8.647, 6.482, 11.538], [8.051, 2.03, 9.623], [9.522, 5.233, 7.51], [8.632, 9.258, 15.104], [5.167, 3.847, 11.567], [10.381, 8.952, 8.846], [7.81, 1.194, 6.597], [5.103, 0.162, 6.633], [3.623, 8.076, 7.18], [3.094, 4.012, 9.787], [8.674, 2.165, 15.33], [5.194, 0.178, 8.241], [0.514, 9.245, 5.576], [6.644, 5.122, 7.184], [0.252, 3.848, 5.685], [9.777, 5.136, 5.923], [5.628, 0.356, 13.59], [0.753, 10.437, 11.32], [8.309, 4.967, 5.201], [0.822, 2.267, 16.072], [5.287, 8.638, 21.988], [5.288, 5.919, 21.804], [1.79, 7.174, 23.385], [1.789, 5.92, 21.804], [1.557, 5.931, 15.247], [8.787, 0.068, 19.519], [5.285, 1.918, 23.377], [6.842, 10.047, 20.16], [3.535, 0.625, 23.742], [3.732, 0.139, 19.826], [7.036, 9.756, 22.274], [0.037, 4.511, 22.291], [1.784, 3.393, 21.995], [4.062, 9.616, 17.937], [7.033, 3.065, 23.811], [8.784, 1.918, 23.38], [8.786, 3.396, 21.998], [5.882, 9.05, 16.932], [3.308, 5.749, 16.403], [1.852, 9.798, 18.212], [7.036, 8.32, 23.808], [1.78, 0.67, 21.79], [8.791, 5.924, 21.81], [8.783, 0.671, 21.791], [1.789, 8.64, 21.987], [0.064, 9.907, 20.24], [0.034, 3.065, 23.813], [5.285, 0.667, 21.79], [5.391, 0.97, 17.877], [3.536, 4.508, 22.284], [1.666, 4.296, 19.232], [1.88, 5.766, 17.87], [5.704, 1.111, 19.832], [3.538, 8.322, 23.806], [1.573, 0.682, 19.579], [8.33, 6.673, 19.825], [8.181, 8.42, 16.913], [6.571, 7.235, 19.959], [3.977, 7.943, 19.116], [5.288, 7.172, 23.386], [8.279, 0.059, 17.458], [7.511, 1.895, 19.493], [3.511, 4.789, 20.094], [7.033, 0.624, 23.747], [3.54, 5.877, 23.759], [6.226, 1.097, 14.913], [10.342, 4.193, 17.825], [3.632, 3.832, 16.349], [3.538, 9.756, 22.27], [5.23, 5.732, 17.616], [10.214, 7.79, 16.76], [7.038, 5.877, 23.764], [10.415, 4.497, 20.227], [8.788, 8.643, 21.996], [2.181, 2.455, 18.83], [8.904, 3.416, 19.091], [5.287, 3.392, 21.992], [0.045, 5.878, 23.767], [1.783, 1.918, 23.378], [10.092, 1.685, 19.248], [4.858, 6.326, 19.566], [6.991, 5.252, 16.578], [0.126, 0.401, 14.484], [0.038, 9.758, 22.272], [0.032, 0.623, 23.747], [8.79, 7.175, 23.392], [10.495, 5.792, 16.61], [7.036, 4.51, 22.289], [7.538, 4.686, 20.022], [3.534, 3.066, 23.808], [0.042, 8.321, 23.806], [8.709, 8.516, 18.938], [7.334, 2.736, 12.642], [6.977, 7.124, 15.706], [3.418, 8.058, 16.407], [8.387, 6.209, 17.804], [7.087, 1.471, 16.668], [9.214, 9.76, 12.569], [2.808, 2.109, 15.833], [5.64, 7.665, 12.938], [10.117, 6.616, 12.172], [1.556, 6.796, 13.014], [1.412, 1.85, 12.375], [5.182, 8.184, 15.199], [6.594, 4.362, 14.792], [0.554, 8.475, 14.169], [9.052, 5.117, 15.401], [8.386, 3.918, 13.872], [3.202, 10.399, 10.397], [5.544, 5.528, 13.155], [1.484, 9.099, 16.181], [3.185, 0.23, 16.359], [4.372, 6.306, 14.78]]}, "structure_after_r2SCAN": {"cell_angstrom": [10.5, 10.5, 29.0], "elements": "Si O O Si O O O O O O O O O O Si O O O O Si O Si O Si O O O Si O O Si O Si Si O O O O O Si O O Si Si Si Si Si O O O O O O Si Si O O O Si Si Si Si O O O O O O Si Si O O O O O Hf O O Hf Hf O O O Hf Hf O Hf O Hf O O Hf O O O O O O O O O O Hf Hf O Hf O Hf Hf Hf O O Hf O O O O O O O O Hf O O O O O O Hf O O Hf O Hf Hf O Hf O Hf Hf Hf O O O O O O O O Zr O Zr O O Y Y Zr O O O Zr O Y Y O O", "tags": "0110000011001011011111110101001001100110111010111110011011000011000001101222211212122212221112222212212111211111211122111211212112221111222121221111111111111111111111", "positions_angstrom": [[5.218, 5.362, 7.952], [3.423, 5.89, 11.727], [8.634, 3.566, 9.359], [4.324, 3.213, 6.063], [1.137, 1.319, 5.879], [6.629, 0.207, 6.081], [0.399, 10.289, 8.033], [4.559, 6.758, 7.393], [1.237, 2.463, 10.38], [7.245, 3.761, 17.23], [2.836, 3.386, 5.421], [2.194, 7.564, 6.609], [1.106, 8.512, 9.806], [7.838, 1.337, 8.199], [1.607, 3.515, 9.265], [0.535, 4.737, 9.425], [4.456, 1.588, 6.192], [9.17, 9.375, 9.806], [7.549, 7.951, 11.342], [9.985, 2.196, 14.884], [5.186, 5.532, 9.559], [4.359, 9.853, 9.419], [4.893, 1.592, 12.308], [9.599, 9.743, 13.93], [0.028, 6.51, 5.461], [8.897, 1.332, 10.653], [10.154, 7.907, 7.614], [1.915, 9.498, 10.84], [5.563, 3.87, 5.187], [4.366, 4.037, 7.486], [5.928, 2.642, 11.646], [4.326, 9.26, 6.24], [7.028, 4.199, 5.889], [9.466, 4.926, 9.078], [2.359, 8.656, 12.088], [3.38, 8.829, 8.605], [7.637, 2.713, 6.097], [5.415, 9.172, 10.445], [6.447, 2.252, 10.163], [1.472, 2.885, 6.158], [7.599, 5.585, 12.372], [6.53, 10.194, 12.616], [6.246, 8.8, 11.817], [0.607, 7.782, 6.291], [4.045, 4.944, 10.591], [0.201, 0.11, 6.412], [9.517, 10.401, 11.011], [8.757, 6.092, 9.939], [2.575, 2.474, 13.882], [10.128, 3.18, 13.551], [4.337, 10.029, 14.01], [1.792, 2.91, 7.749], [9.182, 0.542, 6.1], [8.501, 6.631, 11.471], [7.959, 2.13, 9.581], [9.522, 5.233, 7.51], [8.418, 9.602, 14.984], [5.02, 4.005, 11.554], [10.381, 8.952, 8.846], [7.81, 1.194, 6.597], [5.103, 0.162, 6.633], [3.623, 8.076, 7.18], [3.024, 4.15, 9.699], [8.444, 2.432, 15.241], [5.194, 0.178, 8.241], [0.514, 9.245, 5.576], [6.644, 5.122, 7.184], [0.252, 3.848, 5.685], [9.777, 5.136, 5.923], [5.426, 0.574, 13.47], [0.658, 10.548, 11.252], [8.309, 4.967, 5.201], [0.574, 2.432, 16.02], [4.918, 9.09, 21.807], [4.919, 6.371, 21.622], [1.421, 7.625, 23.204], [1.42, 6.372, 21.622], [1.282, 6.202, 15.14], [8.428, 0.485, 19.357], [4.916, 2.37, 23.196], [6.475, 10.479, 19.976], [3.166, 1.077, 23.56], [3.396, 0.518, 19.668], [6.667, 10.208, 22.093], [-0.332, 4.963, 22.11], [1.415, 3.845, 21.814], [3.788, 9.956, 17.799], [6.664, 3.517, 23.63], [8.414, 2.37, 23.198], [8.417, 3.848, 21.817], [5.597, 9.375, 16.786], [3.028, 6.061, 16.313], [1.547, 10.174, 18.058], [6.666, 8.772, 23.626], [1.411, 1.122, 21.609], [8.421, 6.376, 21.628], [8.414, 1.123, 21.609], [1.419, 9.092, 21.806], [-0.292, 10.324, 20.059], [-0.335, 3.517, 23.631], [4.916, 1.119, 21.608], [5.069, 1.341, 17.705], [3.167, 4.96, 22.102], [1.314, 4.685, 19.094], [1.562, 6.146, 17.741], [5.344, 1.549, 19.661], [3.169, 8.774, 23.625], [1.238, 1.065, 19.405], [8.021, 7.085, 19.665], [7.894, 8.786, 16.763], [6.267, 7.658, 19.815], [3.67, 8.284, 18.972], [4.918, 7.624, 23.205], [7.956, 0.435, 17.302], [7.149, 2.316, 19.319], [3.169, 5.203, 19.929], [6.664, 1.075, 23.565], [3.171, 6.328, 23.577], [5.958, 1.381, 14.777], [10.058, 4.512, 17.67], [3.34, 4.146, 16.34], [3.168, 10.208, 22.089], [4.958, 6.095, 17.461], [9.921, 8.12, 16.639], [6.668, 6.329, 23.583], [10.035, 4.98, 20.044], [8.418, 9.095, 21.815], [1.858, 2.842, 18.701], [8.559, 3.823, 18.944], [4.918, 3.844, 21.811], [-0.324, 6.329, 23.586], [1.414, 2.37, 23.197], [9.736, 2.109, 19.113], [4.584, 6.693, 19.416], [6.725, 5.6, 16.434], [-0.106, 0.701, 14.269], [-0.331, 10.21, 22.091], [-0.337, 1.075, 23.566], [8.42, 7.627, 23.211], [10.206, 6.126, 16.484], [6.667, 4.962, 22.108], [7.142, 5.105, 19.861], [3.165, 3.518, 23.626], [-0.328, 8.773, 23.624], [8.381, 8.914, 18.781], [7.19, 2.892, 12.581], [6.726, 7.456, 15.565], [3.146, 8.348, 16.295], [8.112, 6.54, 17.671], [6.786, 1.842, 16.516], [9.042, 9.881, 12.432], [2.572, 2.401, 15.797], [5.516, 7.871, 12.918], [9.944, 6.749, 12.163], [1.39, 7.0, 12.976], [1.204, 2.006, 12.388], [4.907, 8.45, 15.074], [6.356, 4.604, 14.696], [0.346, 8.738, 14.075], [8.774, 5.443, 15.267], [8.179, 4.168, 13.782], [3.122, 10.494, 10.31], [5.311, 5.751, 13.085], [1.225, 9.37, 16.076], [2.941, 0.498, 16.194], [4.062, 6.568, 14.649]]}, "run_times": ["melt and quench of 2 cells with the learned potential PET-MAD, 64 runs (166 atoms): 2,063 to 6,118 s each on 4 vCPUs (AMD EPYC, Intel Xeon).", "r²SCAN relaxation, 128 runs (166 atoms): 125 to 1,102 s each on 16 vCPUs (AMD EPYC, Intel Xeon).", "HSE06 single point, 4 runs (166 atoms): 423 to 1,475 s each on 16 vCPUs (AMD EPYC, Intel Xeon)."]}